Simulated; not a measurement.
{"formula": "C18H16Cl4N2O2", "space_group": "P-1", "property": "refractive index and optical absorption", "method": {"name": "r²SCAN+rVV10 by independent particles, moved to HSE06's gap, without excitons, local fields, phonons or spin–orbit coupling", "program": "dft", "known_error": "In our tests on three crystals of molecules or rare-gas atoms the refractive index was 6 to 9% too high, partly because their relaxed cells are denser than the measured ones."}, "notes": ["Local fields, which are strong in a molecule or a molecular ion, would lower the index most along its bonds, and can halve the birefringence, though they hardly changed a carbonate's.", "The onsets rest on HSE06's gap, which is too narrow in such crystals, and leave out excitons, which lower a real edge and so take back much of that error, or reverse it. In our two tests, that gap lay 0.3 and 0.4 eV above the measured edge of absorption.", "Coordinates of k are in the reciprocal axes of the conventional cell."], "caution": "The crystal's structure or ground state is in some doubt; see the notes after the results.", "structure": {"cell": {"a": 7.751, "b": 7.927, "c": 8.177, "alpha": 64.52, "beta": 81.97, "gamma": 73.97}, "sites": [["C", "2i", 0.0019, 0.4193, 0.2428], ["C", "2i", 0.042, 0.2371, 0.7263], ["C", "2i", 0.1145, 0.6982, 0.1861], ["C", "2i", 0.1369, 0.5206, 0.1716], ["C", "2i", 0.1501, 0.5105, 0.6743], ["C", "2i", 0.1737, 0.3386, 0.6568], ["C", "2i", 0.2995, 0.4399, 0.09], ["C", "2i", 0.3258, 0.2481, 0.0837], ["C", "2i", 0.414, 0.0839, 0.2563], ["H", "2i", 0.0171, 0.2841, 0.234], ["H", "2i", 0.198, 0.226, 0.0661], ["H", "2i", 0.292, 0.2851, 0.5893], ["H", "2i", 0.3364, 0.724, 0.07], ["H", "2i", 0.3308, 0.0822, 0.3763], ["H", "2i", 0.4088, 0.2465, 0.965], ["H", "2i", 0.4285, 0.9463, 0.2493], ["H", "2i", 0.4541, 0.9012, 0.7278], ["O", "2i", 0.2355, 0.8023, 0.1221], ["N", "2i", 0.4218, 0.5393, 0.0337], ["Cl", "2i", 0.0674, 0.028, 0.6982], ["Cl", "2i", 0.3148, 0.6386, 0.5892]], "relaxed_in": "r²SCAN+rVV10", "starting_structure": "a measured one from the Crystallography Open Database"}, "values": {"refractive_index_at_long_wavelengths": 1.92, "electronic_permittivity": 3.67, "refractive_index_at_589_nm": 2.08, "refractive_index_at_589_nm_by_polarisation": {"at 38° from c": 1.57, "at 4° from b": 2.05, "at 34° from a": 2.51}, "birefringence_at_long_wavelengths": 0.654, "birefringence_at_589_nm": 0.939, "abbe_number": null, "onset_of_direct_absorption_at_1_per_μm_eV": 2.58, "onset_above_band_gap_eV": 0.07, "onset_of_direct_absorption_at_10_per_μm_eV": 2.69, "direct_absorption_at_589_nm_per_μm": 0, "efficiency_of_an_ideal_solar_cell_0.5_μm_thick_by_direct_absorption_percent": 10.7}, "ground_state": {"method": "r²SCAN+rVV10", "program": "dft", "energy_above_hull_meV_per_atom": 294, "magnetic_order": "none"}, "notes_on_the_results": {"notes": ["Every transition is moved up by 0.68 eV, which makes the least direct gap 2.58 eV, as in HSE06. The band gap in HSE06 is 2.51 eV, and without phonons nothing is absorbed between the two.", "The transition across r²SCAN+rVV10's least direct gap, at the zone-boundary point k = (0, 0.5, 0), is weak: its Kane energy 2|p|²/m is 0.83 eV, as a mean over polarisations. The first transition at that point whose mean Kane energy is 1 eV or more lies 0.75 eV higher.", "Some polarisation reaches 1 per μm at 2.58 eV, and each has done so by 4.61 eV. But they don't all reach it at once until 4.89 eV.", "Up to 10 eV, the mean ε₂, smoothed by 0.1 eV, has peaks of 2.5 at 3.0 eV, 3.2 at 3.7 eV, 2.4 at 5.6 eV and 2.1 at 6.3 eV.", "The mean index rises by 0.3547 from 656 to 486 nm, for an Abbe number of 3.1, which doesn't count, since the crystal absorbs at or near those wavelengths.", "Sunlight (AM1.5G) offers 6.1 mA/cm² above the band gap of 2.51 eV, of which a film 500 nm thick on a mirror, with no reflection at its front, absorbs 5.3 by direct transitions. With only the radiative loss of a perfect absorber with that gap, a film's efficiency would be 10.7%.", "The remaining notes are on the crystal's structure and ground state.", "Its volume ends 6% smaller than in the measured structure from which it began. The calculation leaves out thermal and zero-point expansion.", "In our tests on crystals of molecules, so narrow a gap in r²SCAN+rVV10 was typically 25 to 40% narrower than HSE06's, which may itself be too narrow."]}, "run_times": {"this_property": ["HSE06 single point with band energies (42 atoms, 3×3×3 k-mesh, bands at 7 k-points): 17 s on 32 vCPUs (AMD EPYC).", "r²SCAN+rVV10 single point with independent-particle optics (42 atoms, 48 k-points, 173 bands, k·p interpolation between the k-points): 30 s on 16 vCPUs (AMD EPYC).", "r²SCAN+rVV10 single point with independent-particle optics (42 atoms, 48 k-points, 1 k-point for the optics, 55 empty bands): 26 s on 16 vCPUs (AMD EPYC).", "Together these used 24 vCPU-minutes."]}}